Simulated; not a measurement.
{"formula": "Li2NpPuBr8", "space_group": "P-1", "property": "magnetic ground state among collinear orders", "method": {"name": "r²SCAN+rVV10", "program": "dft", "known_error": "On compounds of Ce, Yb and the actinides in our tests, it told rightly whether a magnet has a net moment or is an antiferromagnet in 29 of 41, and gave moments to 30 of 43 that have no magnetic order."}, "notes": ["The moments are spins alone, and a site's is that within a sphere whose radius is about 0.4 of its atom's shortest bond.", "The values with spin–orbit coupling rest on a further run, with no atom moved and the spins started along c. All the others leave it out. A small change in an actinide's spin doesn't show that the coupling matters little.", "A partly filled 5f shell has several states in r²SCAN, and a calculation can end in one that is up to 0.1 eV per atom above the lowest, with another gap and another ranking of the magnetic orders.", "The moments on neptunium and plutonium are the spins alone, without the orbital moment, which opposes the spin and is usually as large or larger. The real moments on neptunium and plutonium, and their order, may be quite different, or they may vanish. With five 5f electrons plutonium's real moment is about 1 μB at most, and with six it is zero, so a larger spin here doesn't mean a larger real moment.", "r²SCAN puts the filled 5f levels of neptunium and plutonium too high and the empty ones too low, so the real gap may be much wider than r²SCAN's, as it was by 1.5 to 2 eV in our tests of three dioxides."], "caution": "Some of these results are doubtful; see the notes after them.", "structure": {"cell": {"a": 6.42, "b": 6.703, "c": 8.496, "alpha": 90.65, "beta": 90.98, "gamma": 92.12}, "sites": [["Li", "2i", 0.5001, 0.4991, 0.2501], ["Np", "1a", 0, 0, 0], ["Pu", "1b", 0, 0, 0.5], ["Br", "2i", 0.246, 0.8307, 0.2517], ["Br", "2i", 0.2477, 0.8355, 0.7496], ["Br", "2i", 0.2736, 0.344, 0.9949], ["Br", "2i", 0.2734, 0.3408, 0.4968]], "relaxed_in": "r²SCAN+rVV10", "starting_structure": "a calculated one from the Alexandria database"}, "values": {"magnetic_order": "ferromagnetic", "kind_of_order_is_decided_in_this_method": false, "net_moment_μB_per_formula_unit": 9.0, "magnetisation_T": 0.29, "site_moments_μB": {"Np": 3.73, "Pu": 4.8}, "with_spin_orbit": {"sizes_of_spin_moments_μB": {"Np": 3.59, "Pu": 4.63}, "net_spin_moment_μB_per_formula_unit": 8.74}, "without_it_on_the_same_k_points": {"sizes_of_spin_moments_μB": {"Np": 3.73, "Pu": 4.8}, "net_spin_moment_μB_per_formula_unit": 9.0}, "list_of_orders": [{"order": "spins opposed in none of the Np–Pu pairs at 4.25 Å, none of the Np–Np pairs at 6.42 Å and all at 6.70 Å", "energy_meV_per_magnetic_atom": -23}, {"order": "spins opposed in none of the Np–Pu pairs at 4.25 Å, all of the Np–Np pairs at 6.42 Å and all at 6.70 Å", "energy_meV_per_magnetic_atom": -23}, {"order": "spins opposed in half of the Np–Pu pairs at 4.25 Å, all of the Np–Np pairs at 6.42 Å and none at 6.70 Å", "energy_meV_per_magnetic_atom": -19.6}, {"order": "spins opposed in all of the Np–Pu pairs at 4.25 Å, all of the Np–Np pairs at 6.42 Å and none at 6.70 Å", "energy_meV_per_magnetic_atom": -17.2}, {"order": "parallel spins", "energy_meV_per_magnetic_atom": 0}, {"order": "Np opposed to Pu (spins opposed in all of the Np–Pu pairs at 4.25 Å, none of the Np–Np pairs at 6.42 Å and none at 6.70 Å)", "energy_meV_per_magnetic_atom": 13.3}]}, "ground_state": {"method": "r²SCAN+rVV10", "program": "dft", "energy_above_hull_meV_per_atom": 71}, "notes_on_the_results": {"notes": ["By their coarse meshes of k-points, the list's energies can be several meV off.", "The magnetic order is undecided, since the states that were compared may fill their orbitals differently. The values are for the one that ends lowest.", "This is the lowest state found from 12 collinear starts. The list's distances and energies, per Np or Pu atom, are from rougher runs with fewer k-points, on the structure relaxed from parallel spins. With the two compared states relaxed and with the full k-points, the best other state lies 1.5 meV per Np or Pu atom higher. The list leaves out further states, from −19.6 up.", "The rougher runs and the final ones disagree by far more than their k-points explain, so they probably reached different fillings of the orbitals. So the differences from parallel spins in the list aren't couplings of the spins, and the order is in doubt."]}}